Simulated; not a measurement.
{"formula": "Mg2Rh3Al5", "space_group": "C2/c", "property": "electric field gradients and quadrupole couplings", "method": {"name": "r²SCAN", "program": "dft", "known_error": "In our tests on 74 crystals, 83 quadrupole couplings of various elements lay typically 10% from the measured ones, and within 25% four times in five, though small ones can be far off."}, "notes": ["The gradients are for atoms at rest. Vzz is the tensor's principal value of largest size. A coupling is the size of eQVzz/h, for the isotope's tabulated quadrupole moment Q (Stone, IAEA, INDC(NDS)-0833, 2021). A site's number counts its element's sites in the structure's order."], "caution": "Some of these results are doubtful; see the notes after them.", "structure": {"cell": {"a": 9.458, "b": 12.195, "c": 5.396, "beta": 97.97}, "sites": [["Mg", "8f", 0.1204, 0.2286, 0.1062], ["Rh", "4e", 0, 0.4794, 0.25], ["Rh", "8f", 0.148, 0.1429, 0.5978], ["Al", "4e", 0, 0.0155, 0.25], ["Al", "8f", 0.1184, 0.3475, 0.5923], ["Al", "8f", 0.2281, 0.4606, 0.0348]], "relaxed_in": "r²SCAN", "starting_structure": "a calculated one from the Alexandria database"}, "values": {"sites": {"Mg": {"Vzz_1e21_V_per_m2": 1.18, "asymmetry": 0.53, "isotope": "25Mg", "quadrupole_coupling_size_MHz": 5.7, "highest_NQR_line_MHz": 1.63}, "Rh1": {"Vzz_1e21_V_per_m2": -9.09, "asymmetry": 0.5}, "Rh2": {"Vzz_1e21_V_per_m2": 5.52, "asymmetry": 0.47}, "Al1": {"Vzz_1e21_V_per_m2": 1.38, "asymmetry": 0.8, "Vzz_axis": "at 48° to its shortest bond (to Rh)", "isotope": "27Al", "quadrupole_coupling_size_MHz": 4.88, "highest_NQR_line_MHz": 1.34}, "Al2": {"Vzz_1e21_V_per_m2": -2.71, "asymmetry": 0.16, "Vzz_axis": "towards a neighbouring Rh", "isotope": "27Al", "quadrupole_coupling_size_MHz": 9.62, "highest_NQR_line_MHz": 2.87}, "Al3": {"Vzz_1e21_V_per_m2": -2.51, "asymmetry": 0.72, "Vzz_axis": "at 16° to its shortest bond (to Rh)", "isotope": "27Al", "quadrupole_coupling_size_MHz": 8.91, "highest_NQR_line_MHz": 2.47}}}, "ground_state": {"method": "r²SCAN", "program": "dft", "energy_above_hull_meV_per_atom": 97, "magnetic_order": "none"}, "notes_on_the_results": {"notes": ["By Löwdin's projections, Al1's p orbital along the axis of Vzz holds 0.67 electrons, and the two across it 0.84 each on average; Al2's p orbital along the axis of Vzz holds 0.89 electrons, and the two across it 0.80 each on average; Al3's p orbital along the axis of Vzz holds 0.87 electrons, and the two across it 0.73 each on average. These counts move charge from anions to cations, so they compare only between sites with like neighbours, and to about 0.03 electron. In our tests an imbalance of under 0.2 electron followed the gradient poorly.", "At Mg, Rh1 and Rh2, a coarser mesh of k-points may change the gradient by up to a quarter, or by 0.04 × 10²¹ V/m² where it is small."]}, "run_times": {"this_property": ["r²SCAN single point with electric field gradients, 2 runs (20 atoms): 15 s (324 k-points) and 26 s (686 k-points) on 16 vCPUs (AMD EPYC).", "r²SCAN single point (20 atoms, 324 k-points): 23 s on 16 vCPUs (AMD EPYC).", "Together these used 17 vCPU-minutes."]}}